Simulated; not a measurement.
{"formula": "Ba2MgAu", "space_group": "R3m", "property": "plasma frequency and Fermi velocity", "method": {"name": "r²SCAN+rVV10", "program": "The DFT code and BoltzTraP2 26.3.1", "known_error": "In our tests on 28 metals, its plasma frequencies missed the measured ones by 13% in the median and were mostly too high, most of all in the magnets Fe and FeSn, at 1.7 and 2.6 times the measured."}, "notes": ["BoltzTraP2 interpolated the bands from 198 irreducible k-points. The sums over the Fermi surface are at 300 K, without spin–orbit coupling. The plasma frequency is Drude's, unscreened. All electrons are taken to have one mean free path λ, which isn't calculated. Correlations that make electrons heavier are left out.", "These are the figures of the magnetic order that is given, and can change much with that order."], "structure": {"cell": {"a": 4.76, "c": 25.268}, "sites": [["Ba", "3a", 0, 0, 0], ["Ba", "3a", 0, 0, 0.1794], ["Mg", "3a", 0, 0, 0.4226], ["Au", "3a", 0, 0, 0.7573]], "relaxed_in": "r²SCAN+rVV10", "starting_structure": "a calculated one from the Alexandria database"}, "values": {"plasma_frequency_eV": 2.36, "rms_fermi_velocity_1e5_m_per_s": 3.21, "resistivity_times_mean_free_path_1e-16_ohm_m2": 31.1, "lowest_plasma_frequency_eV": 1.7, "highest_plasma_frequency_eV": 2.62, "resistivity_times_mean_free_path_along_best_axis_1e-16_ohm_m2": 26.1, "resistivity_times_mean_free_path_along_worst_axis_1e-16_ohm_m2": 50.7}, "ground_state": {"method": "r²SCAN+rVV10", "program": "dft", "energy_above_hull_meV_per_atom": 47, "magnetic_order": "antiferromagnetic"}, "notes_on_the_results": {"notes": ["The plasma frequency is 2.62 eV in the ab plane and 1.70 along c, with a root mean square of 2.36. On their own k-mesh, these sums have 0.85 states per eV and atom at the Fermi level.", "The resistivity times λ is 26.1 × 10⁻¹⁶ Ω m² in the ab plane and 50.7 along c, with a harmonic mean of 31.1.", "The remaining notes are on the crystal's structure and ground state.", "Each spin is spread over several atoms or lies between them. The spin density's absolute value adds up to 0.95 μB per formula unit, and the moments within atomic spheres, without their signs, to 0.04. The state that counts as parallel spins has a net moment of 0.21 μB per formula unit, though part of that state's own spin density is opposed, so that its absolute value adds up to 0.90. DFT often gives a metal weak moments that the real one lacks, so this one's may not be real."]}, "run_times": {"this_property": ["r²SCAN+rVV10 single point with band energies, 3 runs (8 atoms, 675 k-points, spin-polarised): from 2.4 min (bands at 30 k-points) to 6.1 min (bands at 72 k-points) on 4 vCPUs (Intel Xeon), summing to 12 min.", "r²SCAN+rVV10 single point with band energies, 2 runs (8 atoms, 675 k-points, bands at 320 k-points, spin-polarised): 1.7 to 3.1 min each on 16 vCPUs (Intel Xeon).", "BoltzTraP2, band interpolation and Boltzmann transport, 3 runs (8 atoms, 10 bands): from 7 s (198 irreducible k-points) to 9 s (30 irreducible k-points) on 4 vCPUs (AMD EPYC), summing to 24 s.", "Together these used 2.1 vCPU-hours."]}}